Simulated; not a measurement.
{"formula": "SnGe2TeSe2", "space_group": "Cmc2_1", "property": "orbital make-up of the electronic states", "method": {"name": "r²SCAN+rVV10, with Löwdin's projections of the states", "program": "our DFT code", "known_error": "In our tests on 61 crystals, our DFT code and VASP agreed within 0.05 eV on a centre and 1 point on a share nine times in ten, but another choice of orbitals often changes a share by 10 to 60% of itself, and typically moves a centre by 0.1 eV, or by 0.3 for an early metal's d and 0.7 for a metal's p."}, "notes": ["Our DFT code projects the states on free atoms' orbitals, made orthogonal by Löwdin's method, and our own script averages over energy, so counts and shares are approximate.", "A shell's centre is the mean energy of the middle 80% of its filled states, over all its element's atoms, and its marks are the means around their 10% and 90% points. Its count includes its share of the bonds, so a formally empty shell has one too.", "Energies are from the valence-band top, and states are counted down to −17 eV. A shell may have gaps between its marks, so its centre is a mean and needn't be a level. Weight in a distant band can pull a mark far out, and the centre too.", "The shares of the highest filled and the lowest empty state are means over any states that are degenerate with them. Those within 0.3 eV can differ, since a flatter band nearby can outweigh that state.", "The rest of the states lies in shells that aren't named, such as most elements' outer s, or in no orbital, as between the atoms.", "These states are calculated without spin–orbit coupling, which would split Se 4p, Sn 5p and Te 5p.", "The remaining notes are on the crystal's structure and ground state.", "Without spin–orbit coupling, a narrow gap in r²SCAN+rVV10 of a compound of Sb, Te, Hg or Tl can be too wide as well as too narrow."], "structure": {"cell": {"a": 17.612, "b": 6.149, "c": 6.105}, "sites": [["Sn", "4a", 0, 0.2483, 0], ["Ge", "8b", 0.1678, 0.2053, 0.4546], ["Te", "4a", 0, 0.2531, 0.5088], ["Se", "8b", 0.1683, 0.2027, 0.0321]], "relaxed_in": "r²SCAN+rVV10", "starting_structure": "a calculated one from the Alexandria database"}, "values": {"filled_shells": {"Sn 5s": {"electrons_per_atom": 1.8, "centre_eV": -6.34, "lower_mark_eV": -9.8, "upper_mark_eV": -1.0}, "Sn 5p": {"electrons_per_atom": 2.0, "centre_eV": null, "lower_mark_eV": null, "upper_mark_eV": -1.3}, "Ge 4s": {"electrons_per_atom": 1.9, "centre_eV": -7.53, "lower_mark_eV": -11.2, "upper_mark_eV": -1.7}, "Ge 4p": {"electrons_per_atom": 2.0, "centre_eV": null, "lower_mark_eV": null, "upper_mark_eV": -1.5}, "Te 5s": {"electrons_per_atom": 1.7, "centre_eV": -11.8, "lower_mark_eV": -12.5, "upper_mark_eV": -6.8}, "Te 5p": {"electrons_per_atom": 4.2, "centre_eV": -3.45, "lower_mark_eV": -7.3, "upper_mark_eV": -1.0}, "Se 4p": {"electrons_per_atom": 4.4, "centre_eV": -3.6, "lower_mark_eV": -7.3, "upper_mark_eV": -1.5}}, "shares_within_0.3_eV_of_the_valence_band_top_percent": {"Te 5p": 31, "Sn 5s": 23, "Ge 4p": 16, "Sn 5p": 13, "Se 4p": 8, "Te 5s": 2, "Ge 4s": 2, "the rest": 4}, "shares_within_0.3_eV_of_the_conduction_band_bottom_percent": {"Ge 4p": 46, "Sn 5p": 28, "Se 4p": 6, "Te 5s": 3, "Te 5p": 2, "Ge 4s": 2, "Sn 5s": 1, "the rest": 11}, "shares_of_the_highest_filled_state_percent": {"Te 5p": 38, "Sn 5s": 28, "Ge 4p": 18, "Se 4p": 6, "Sn 5p": 6, "Te 5s": 1, "Ge 4s": 1, "the rest": 3}, "shares_of_the_lowest_empty_state_percent": {"Ge 4p": 45, "Sn 5p": 31, "Se 4p": 6, "Te 5p": 2, "Te 5s": 1, "Sn 5s": 1, "Ge 4s": 1, "the rest": 13}}, "ground_state": {"method": "r²SCAN+rVV10", "program": "our DFT code", "energy_above_hull_meV_per_atom": 86, "magnetic_order": "none"}, "notes_on_the_results": {"notes": ["Part of Sn 5p lies far down, among the s bands, which pull its lower mark down to −12.1 eV, and can pull its centre too, which comes out at −4.45 eV, so neither is given as a value.", "Part of Ge 4p lies far down, among the s bands, which pull its lower mark down to −11.7 eV, and can pull its centre too, which comes out at −4.13 eV, so neither is given as a value."]}, "run_times": {"this_property": ["Our DFT code, r²SCAN+rVV10 single point with density of states (12 atoms, 5×5×5 k-mesh, 900-point k-mesh for the density of states): 84 s on 16 vCPUs (AMD EPYC)."]}}